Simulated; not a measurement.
{"formula": "Ba2Mn(HPO4)2(H2PO4)2", "space_group": "P2_1/c", "property": "magnetic ordering temperature, exchange couplings and magnons", "method": {"name": "r²SCAN+U (U = 1.7 eV on Mn) fit to collinear orders' energies, with a classical Monte Carlo", "program": "The DFT code and UppASD 6.0.2", "known_error": "On oxides and fluorides with a U it was mostly too low, and came within a quarter of the measured ordering temperature for 7 of 9 in our first test but only 1 of 11 in a second, where it gave 0.1 to 2 times the measured one, and it was far too high for a ferromagnetic iodide."}, "notes": ["These values belong to the calculated collinear order, which may well not be the real one, and another order would have others.", "The couplings are from the energies of collinear orders, with the relaxed crystal held. 10 runs were made, in cells of up to 116 atoms. The k-meshes have 8 to 16 points.", "The model leaves out anisotropy, which can hold a collinear order against a small gain.", "The Curie–Weiss temperature is much rougher than an ordering temperature, and can have the wrong sign where couplings compete.", "A coupling's neighbours are the number of such pairs that an atom of its first site has, on average.", "With the same couplings, quantum spins S would have mean-field and Curie–Weiss temperatures (S + 1)/S times as large as these classical ones.", "With a U the couplings and magnons may still be too strong. Classical spins order too low, which can hide that in the temperature.", "The remaining notes are on the crystal's structure and ground state.", "In our tests on oxides of divalent Mn or Ni, the gap in r²SCAN with a U was mostly too narrow, by up to 1.8 eV.", "r²SCAN+U can choose the wrong magnetic order, or give one to a crystal that really has none."], "caution": "Some of these results are doubtful; see the notes after them.", "values": {"curie_temperature_K": null, "mean_field_temperature_K": null, "curie_weiss_temperature_K": -1.6, "model_keeps_the_order": false, "magnon_bandwidth_meV": null, "mean_spins_with_what_they_induce_μB": {"Mn": 5.0}, "chief_couplings": [{"pair": "Mn–Mn", "distance_Å": 5.42, "neighbours": 2, "J_meV": -0.21}, {"pair": "Mn–Mn", "distance_Å": 7.92, "neighbours": 4, "J_meV": 0.0}, {"pair": "Mn–Mn", "distance_Å": 8.99, "neighbours": 4, "J_meV": 0.0}]}, "structure": {"cell": {"a": 5.417, "b": 10.125, "c": 12.181, "beta": 99.88}, "sites": [["Ba", "4e", 0.133, 0.1498, 0.3226], ["Mn", "2a", 0, 0, 0], ["H", "4e", 0.2997, 0.5385, 0.0702], ["H", "4e", 0.3828, 0.6778, 0.7547], ["H", "4e", 0.4244, 0.1791, 0.0584], ["P", "4e", 0.2389, 0.7, 0.9477], ["P", "4e", 0.4194, 0.0116, 0.8069], ["O", "4e", 0.0784, 0.7168, 0.5106], ["O", "4e", 0.1603, 0.6953, 0.8225], ["O", "4e", 0.1824, 0.0106, 0.8573], ["O", "4e", 0.2386, 0.5514, 0.9872], ["O", "4e", 0.3504, 0.0501, 0.1195], ["O", "4e", 0.3801, 0.5584, 0.1937], ["O", "4e", 0.4746, 0.1627, 0.7868], ["O", "4e", 0.4745, 0.2382, 0.5212]], "relaxed_in": "r²SCAN+U (U = 1.7 eV on Mn)", "starting_structure": "a measured one from the Crystallography Open Database"}, "ground_state": {"method": "r²SCAN+U", "program": "dft", "energy_above_hull_meV_per_atom": 0, "magnetic_order": "ferromagnetic", "kind_of_order_is_decided_in_this_method": false}, "notes_on_the_results": {"notes": ["They are fitted to E = −Σ J e·e over pairs of unit vectors, so a positive J favours parallel spins. There are 3 couplings, out to 9.0 Å, which take in those of longer bonds. The fit misses the energies by 0.00 meV per spin, where those energies span 0.42 meV per spin. One of the orders lies 0.42 meV per spin below the calculated order.", "All of one atom's couplings add up to: Mn −0.41 meV.", "Cooled in UppASD, the model ends in another collinear order, 0.42 meV per spin below this order. In that state the Mn–Mn pairs at 5.42 Å that are parallel in this order have a mean cosine of −1.00, and the Mn–Mn pairs at 8.99 Å that are parallel in this order have a mean cosine of −1.00.", "In a classical Monte Carlo (UppASD) the cooled state orders at 0.13 K, against 1.6 K in mean field. Since that state isn't the collinear order that was calculated, neither of its temperatures is given as a value. Its couplings of over a twentieth of the strongest join the spins only into chains. The Monte Carlo's figure then rests on what little holds the order together, and on the shape of the sample that was simulated, so it isn't given as a value. Whether and where the real crystal orders would also depend on quantum fluctuations and on the anisotropy, which is left out.", "The remaining notes are on the crystal's structure and ground state.", "The magnetic order is undecided, since the lowest states are too close to rank with confidence.", "The gap depends on the order: in r²SCAN+U and on the same k-points, another state, with opposed spins and no net moment, has a gap that is 0.12 eV wider."]}, "run_times": {"this_property": ["r²SCAN+U single point, 10 runs (spin-polarised): from 17 s (58 atoms, 16 k-points) to 47 s (116 atoms, 12 k-points) on 16 vCPUs (AMD EPYC), summing to 5.4 min.", "UppASD, classical Heisenberg Monte Carlo temperature scan with the model's ground state (2 spins and 10 couplings per cell, supercells of some thousands of spins): 47 s on 16 vCPUs (AMD EPYC).", "Together these used 98 vCPU-minutes."]}}